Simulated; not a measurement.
{"formula": "Ba2MgTe3", "space_group": "Pnma", "property": "electric field gradients and quadrupole couplings", "method": {"name": "r²SCAN+rVV10", "program": "dft", "known_error": "In our tests on 74 crystals, 83 quadrupole couplings of various elements lay typically 10% from the measured ones, and within 25% four times in five, though small ones can be far off."}, "notes": ["The gradients are for atoms at rest. Vzz is the tensor's principal value of largest size. A coupling is the size of eQVzz/h, for the isotope's tabulated quadrupole moment Q (Stone, IAEA, INDC(NDS)-0833, 2021). A site's number counts its element's sites in the structure's order.", "Spin–orbit coupling is left out, which can move the gradients at and beside Te. In our tests it moved some heavy elements' by next to nothing, and Bi's in Bi₂Se₃ by over half.", "The remaining notes are on the crystal's structure and ground state.", "The gap in r²SCAN+rVV10 is typically 20 to 30% too narrow, by our tests.", "With spin–orbit coupling a gap in r²SCAN+rVV10 is usually too narrow, so it needn't be nearer the real one than the gap without."], "caution": "Some of these results are doubtful; see the notes after them.", "structure": {"cell": {"a": 9.81, "b": 4.764, "c": 19.089}, "sites": [["Ba", "4c", 0.0759, 0.25, 0.2131], ["Ba", "4c", 0.2419, 0.25, 0.9588], ["Mg", "4c", 0.1282, 0.25, 0.6343], ["Te", "4c", 0.0085, 0.25, 0.4021], ["Te", "4c", 0.189, 0.25, 0.7762], ["Te", "4c", 0.3822, 0.25, 0.5721]], "relaxed_in": "r²SCAN+rVV10", "starting_structure": "a calculated one from the Alexandria database"}, "values": {"sites": {"Ba1": {"Vzz_1e21_V_per_m2": -3.92, "asymmetry": 0.33, "isotope": "137Ba", "quadrupole_coupling_size_MHz": 22.4, "highest_NQR_line_MHz": 11.4}, "Ba2": {"Vzz_1e21_V_per_m2": -3.73, "asymmetry": 0.0, "isotope": "137Ba", "quadrupole_coupling_size_MHz": 21.3, "highest_NQR_line_MHz": 10.6}, "Mg": {"Vzz_1e21_V_per_m2": -0.164, "asymmetry": 0.24, "Vzz_axis": "at 23° to its shortest bond (to Te)", "isotope": "25Mg", "quadrupole_coupling_size_MHz": 0.788, "highest_NQR_line_MHz": 0.234}, "Te1": {"Vzz_1e21_V_per_m2": 12.8, "asymmetry": 0.9}, "Te2": {"Vzz_1e21_V_per_m2": 8.93, "asymmetry": 0.26}, "Te3": {"Vzz_1e21_V_per_m2": 7.66, "asymmetry": 0.08}}}, "ground_state": {"method": "r²SCAN+rVV10", "program": "dft", "energy_above_hull_meV_per_atom": 0, "magnetic_order": "none"}, "notes_on_the_results": {"notes": ["Where the asymmetry is near 1, Vzz's sign and axis say little.", "The remaining notes are on the crystal's structure and ground state.", "The ground state's band edges weren't searched for again with spin–orbit coupling, so its gap with that may be too wide."]}, "run_times": {"this_property": ["r²SCAN+rVV10 single point with electric field gradients (24 atoms, 40 k-points): 27 s on 16 vCPUs (AMD EPYC)."]}}